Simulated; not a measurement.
{"formula": "ScAu8", "space_group": "I4/mmm", "property": "Mössbauer parameters", "of": {"nucleus": "197Au"}, "method": {"name": "r²SCAN", "program": "dft", "known_error": "Those of linear gold(I) were 11 to 38% too small, and those of square-planar gold(III) up to 1.9 mm/s off, most of all where the measured one is near zero."}, "notes": ["Spin–orbit coupling is left out, which can move the gradients at and beside Au. In our tests it moved some heavy elements' by next to nothing, and Bi's in Bi₂Se₃ by over half.", "Where the asymmetry is near 1, the signs and Vzz's axis say little."], "values": {"sites": {"Au1": {"isomer_shift_mm_per_s": null, "quadrupole_splitting_mm_per_s": 0.84, "Vzz_1e21_V_per_m2": 6.96, "asymmetry": 0.95, "Vzz_axis": "along c"}, "Au2": {"isomer_shift_mm_per_s": null, "quadrupole_splitting_mm_per_s": 1.06, "Vzz_1e21_V_per_m2": 9.96, "asymmetry": 0.11, "Vzz_axis": "at right angles to c (along its bonds to Au and Sc)"}}}, "structure": {"cell": {"a": 8.755, "c": 4.177}, "sites": [["Sc", "2a", 0, 0, 0], ["Au", "8h", 0.3363, 0.3363, 0], ["Au", "8i", 0.3305, 0, 0]], "relaxed_in": "r²SCAN", "starting_structure": "a calculated one from the Alexandria database"}, "ground_state": {"method": "r²SCAN", "program": "dft", "energy_above_hull_meV_per_atom": 50, "magnetic_order": "none"}, "notes_on_the_results": {"notes": ["The parameters are for atoms at rest. Velocities are for the γ ray of 77.3 keV. The splitting has the sign of eQVzz, for the ground level's tabulated quadrupole moment Q of +547 mb (Stone, IAEA, INDC(NDS)-0833, 2021). A site's number counts its element's sites in the structure's order.", "At Au1 the isomer shift comes out as +0.89 mm/s.", "At Au2 the isomer shift comes out as +0.39 mm/s.", "By Löwdin's projections in the DFT code, Au1's d orbitals hold 9.72 electrons, and dxy + dx²−y² − (dxz + dyz)/2 − dz² is +0.01, with z along the axis of Vzz; Au2's d orbitals hold 9.75 electrons, and dxy + dx²−y² − (dxz + dyz)/2 − dz² is +0.03, with z along the axis of Vzz. These counts move charge from anions to cations, so they compare only between sites with like neighbours, and to about 0.03 electron. A positive imbalance makes Vzz more positive, but uneven p orbitals, which aren't counted, often outweigh it.", "The isomer shift is against a source in Pt, from the density at the nucleus by a straight line that is fitted to the measured shifts of 12 sites. It misses those by nearly a fifth of their range, so the shift isn't given as a value."]}, "run_times": {"this_property": ["r²SCAN single point with electric field gradients (9 atoms, 2,560 k-points): 61 s on 4 vCPUs (Intel Xeon).", "r²SCAN single point with electric field gradients on a coarser k-mesh as a check (9 atoms, 1,215 k-points): 1.7 min on 4 vCPUs (Intel Xeon).", "r²SCAN single point (9 atoms, 648 k-points): 34 s on 4 vCPUs (AMD EPYC).", "Together these used 13 vCPU-minutes."]}}